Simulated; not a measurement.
{"formula": "ScNiGe2", "space_group": "Immm", "property": "orbital make-up of the electronic states", "method": {"name": "r²SCAN, with Löwdin's projections of the states", "program": "our DFT code", "known_error": "In our tests on 61 crystals, our DFT code and VASP agreed within 0.05 eV on a centre and 1 point on a share nine times in ten, but another choice of orbitals often changes a share by 10 to 60% of itself, and typically moves a centre by 0.1 eV, or by 0.3 for an early metal's d and 0.7 for a metal's p."}, "notes": ["Our DFT code projects the states on free atoms' orbitals, made orthogonal by Löwdin's method, and our own script averages over energy, so counts and shares are approximate.", "A shell's centre is the mean energy of the middle 80% of its filled states, over all its element's atoms, and its marks are the means around their 10% and 90% points. Its count includes its share of the bonds, so a formally empty shell has one too.", "Energies are from the Fermi level, and states are counted down to −12 eV, or −17 for Sc 3d, Ge 4s and Ge 4p. A shell may have gaps between its marks, so its centre is a mean and needn't be a level. Weight in a distant band can pull a mark far out, and the centre too.", "Densities of states are of both spins, and are converged to about 5%, except beside narrow peaks and in dips. Those at the Fermi level are averaged over about 0.1 eV, so beside a steep edge they take in its tail.", "The rest of the states lies in shells that aren't named, such as most elements' outer s, or in no orbital, as between the atoms. Most metals' empty p shells aren't projected on, so their neighbours' counts and shares take in part of that weight.", "The d shell of Sc is wide enough to take in part of the neighbours' states, so its weight in the filled states and at the Fermi level can be too high."], "values": {"filled_shells": {"Sc 3d": {"electrons_per_atom": 1.9, "centre_eV": -2.35, "lower_mark_eV": -7.2, "upper_mark_eV": -0.4}, "Ni 3d": {"electrons_per_atom": 8.9, "centre_eV": -2.67, "lower_mark_eV": -4.1, "upper_mark_eV": -1.4}, "Ge 4s": {"electrons_per_atom": 1.4, "centre_eV": -9.22, "lower_mark_eV": -11.8, "upper_mark_eV": -4.1}, "Ge 4p": {"electrons_per_atom": 3.0, "centre_eV": -3.81, "lower_mark_eV": -8.0, "upper_mark_eV": -1.2}}, "states_at_the_fermi_level_per_eV_per_atom": 0.39, "mean_states_per_eV_per_atom_in_ranges_from_the_fermi_level": {"−1.5 to 0 eV": 0.46, "−0.3 to 0 eV": 0.31, "0 to 0.3 eV": 0.37, "0 to 1.5 eV": 0.47}, "shares_at_the_fermi_level_percent": {"Sc 3d": 41, "Ge 4p": 27, "Ni 3d": 22, "Ge 4s": 4, "the rest": 6}, "states_at_the_fermi_level_per_eV_per_atom_of_its_element": {"Sc 3d": 0.64, "Ni 3d": 0.34, "Ge 4s": 0.034, "Ge 4p": 0.21}}, "structure": {"cell": {"a": 4, "b": 8.276, "c": 15.557}, "sites": [["Sc", "4g", 0, 0.2342, 0], ["Sc", "4i", 0, 0, 0.2019], ["Ni", "8l", 0, 0.2508, 0.3534], ["Ge", "4i", 0, 0, 0.4215], ["Ge", "4j", 0.5, 0, 0.0772], ["Ge", "8l", 0, 0.3413, 0.2]], "relaxed_in": "r²SCAN", "starting_structure": "a calculated one, made by putting other elements into a structure from the Materials Project or the Crystallography Open Database and relaxing it with the learned potential PET-OMat"}, "ground_state": {"method": "r²SCAN", "program": "our DFT code", "energy_above_hull_meV_per_atom": 17, "magnetic_order": "none"}, "notes_on_the_results": {"notes": ["Within 1.5 eV of the Fermi level the density of states, per eV and atom and averaged over about 0.1 eV, is highest (0.81) at +1.30 eV. Within 1.5 eV of the Fermi level it is lowest (0.29) at −0.25 eV."]}, "run_times": {"this_property": ["Our DFT code, r²SCAN single point with density of states (16 atoms, 9×9×9 k-mesh, 17×17×17 k-mesh for the density of states): 1.8 min on 16 vCPUs (AMD EPYC)."]}}